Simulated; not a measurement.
{"formula": "Te4O9", "space_group": "R-3", "property": "refractive index and optical absorption", "method": {"name": "r²SCAN+rVV10 by independent particles, moved to HSE06's gap, without excitons, local fields, phonons or spin–orbit coupling", "program": "dft", "known_error": "In our tests on 54 crystals with direct gaps over 1.2 eV, it missed the refractive index measured below the gap by 3% on average, while Abbe numbers were about a quarter too high, and absorption near the edge was often only half the measured."}, "notes": ["Local fields would lower the index and the absorption most for light polarised perpendicular to its layers. In our tests on four layered semiconductors, that index less the one within the layers was 0.2 to 0.6 too high, so a large birefringence may be half the real one, and a small one many times too small or of the wrong sign. If p, d or f levels of Te form a band edge, spin–orbit coupling mixes them, which can brighten a weak or forbidden transition, though not one that parity forbids, and can shrink the spread between polarisations.", "The onsets share the error of HSE06's gap. In our tests on 150 semiconductors to which it gave 1 to 4 eV, HSE06 missed the measured gap by 0.3 eV on average, and was up to about 1 eV too narrow in ionic ones.", "Coordinates of k are in the reciprocal axes of the conventional cell.", "The remaining notes are on the crystal's structure and ground state.", "The gap in r²SCAN+rVV10 is typically 20 to 30% too narrow, by our tests."], "values": {"refractive_index_at_long_wavelengths": 2.14, "electronic_permittivity": 4.59, "refractive_index_at_589_nm": 2.22, "refractive_index_at_589_nm_by_polarisation": {"across c": 2.3, "along c": 2.05}, "birefringence_at_long_wavelengths": 0.206, "birefringence_at_589_nm": 0.246, "abbe_number": 20, "onset_of_direct_absorption_at_1_per_μm_eV": 3.77, "onset_above_band_gap_eV": 0.19, "onset_of_direct_absorption_at_10_per_μm_eV": 3.89, "direct_absorption_at_589_nm_per_μm": 0, "efficiency_of_an_ideal_solar_cell_0.5_μm_thick_by_direct_absorption_percent": 0.3}, "structure": {"cell": {"a": 9.327, "c": 14.463}, "sites": [["Te", "6c", 0, 0, 0.1817], ["Te", "18f", 0.0214, 0.2847, 0.5808], ["O", "18f", 0.0187, 0.1736, 0.2593], ["O", "18f", 0.0303, 0.7713, 0.5461], ["O", "18f", 0.0328, 0.1795, 0.9004]], "relaxed_in": "r²SCAN+rVV10", "starting_structure": "a measured one from the Crystallography Open Database"}, "ground_state": {"method": "r²SCAN+rVV10", "program": "dft", "energy_above_hull_meV_per_atom": 0, "magnetic_order": "none"}, "notes_on_the_results": {"notes": ["Every transition is moved up by 0.79 eV, which makes the least direct gap 3.77 eV, as in HSE06. The band gap in HSE06 is 3.57 eV, and without phonons nothing is absorbed between the two.", "The transition across r²SCAN+rVV10's least direct gap, at a point near k = (0.08, 0.03, 1.5), is weak: its Kane energy 2|p|²/m is 0.02 eV, as a mean over polarisations (0.00 across c and 0.04 along c). The first transition at that point whose mean Kane energy is 1 eV or more lies 0.04 eV higher.", "Some polarisation reaches 1 per μm at 3.77 eV, and at 3.88 eV all of them do, a spread of 0.11 eV. By axis, it is first reached at 3.77 eV across c and 3.88 eV along c.", "Up to 11 eV, the mean ε₂, smoothed, has peaks of 2.5 at 4.9 eV, 5.8 at 6.1 eV and 4.6 at 8.4 eV."]}, "run_times": {"this_property": ["HSE06 single point with band energies (26 atoms, 32 k-points, bands at 1 k-point): 90 s on 16 vCPUs (Intel Xeon).", "r²SCAN+rVV10 single point with independent-particle optics (26 atoms, 50 k-points, 78 empty bands): 9.8 min on 4 vCPUs (Intel Xeon).", "r²SCAN+rVV10 single point with independent-particle optics (26 atoms, 50 k-points, 1 k-point for the optics, 41 empty bands): 16 s on 16 vCPUs (AMD EPYC).", "Together these used 68 vCPU-minutes."]}}